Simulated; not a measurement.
{"material": "amorphous SiO₂/largely crystalline HfO₂ with an oxide layer of 50% Yb and 50% Zr, at 3.6×10¹⁴ cations/cm²", "family": "thinner and thicker dipole layers between amorphous silica and largely crystalline hafnia", "design": {"dopant": "Zr", "codopant": "Yb", "share": 50, "cations": 4}, "added_cations_1e14_per_cm2": {"Yb": 1.81, "Zr": 1.81}, "method": "Learned potentials made this structure. NEP89 quenched the two films, and PET-MAD relaxed them, and then, with every mass set to 25 u, melted the middle of the stack at 5000 K, held it at 3200 K for 4.5 ps, cooled it to 1400 K in 9 ps and then to 100 K, and relaxed it. r²SCAN in VASP at 420 eV (PAW, Γ point, dipole correction) then relaxed it for up to 12 steps, towards 0.12 eV/Å. Atoms tagged 0 stayed where the potentials put them, and those tagged 2 moved as one body. A threshold shift is the vacuum step of a blank, which is the same stack with a layer of HfO₂, less this stack's. The learned potential is poor for open 4f shells, so it melted Lu in place of Yb, and only the DFT relaxation tells the two apart. There Yb is trivalent, with its 4f electrons held in the core, so their levels are left out of the gap. Our DFT code has no PAW file of Eu, Gd or Yb with 4f in the core, so VASP calculated these cells. The undoped ones are our DFT code's. The blank's layer has as many cations as this one. What HSE06 adds to the blank is taken from a blank with eight. No cell was tested for whether bonds still join the silica to the hafnia.", "check_against_measurements": "At this dose the method failed its check. With La, Al and Y, mean shifts from the blank were 0.165 V off, where predicting no shift gives 0.166, though the three came out in the measured order. From the stack with no layer, which wasn't the check's zero, they were 0.05 V off. The measured values were interpolated or scaled from other doses, and the other elements and quantities are unchecked at this one. No measured shift was compared for Yb. No measured shift was compared for Zr.", "limits": "There is no silicon channel, gate metal or fixed charge, and the layer was put at the interface by hand. The potentials have no explicit long-range electrostatics. PET-MAD's energies favour large dipoles more than r²SCAN's do, so it probably exaggerates differences between layers. The slab's free faces can set its gap. The melt's height is fixed by an assumed volume for each oxide, which the added thickness mostly repeats.", "note": "This is one small glass. Its step scatters from glass to glass by 0.6 to 1.2 V, depending on the layer, so only the mean of many is a prediction. A state's shares are of its weight inside VASP's PAW spheres, and another division would give other shares.", "zero_of_the_shifts": "The blank only adds HfO₂ to HfO₂, which should shift nothing, yet its vacuum step lies 0.21 ± 0.05 V from that of the stack with no layer, for an unknown cause. So the zero of these shifts is unsure by about that much, and those from the blank were mostly more negative than the measured ones. This layer's mean shift is negative from the blank and positive from the stack with no layer, so the calculation doesn't show which way it moves a threshold.", "threshold_shift_of_all_cells_V": {"mean": -0.121, "standard_error": 0.069, "cells": 128, "mean_from_the_stack_with_no_layer": 0.092}, "r2SCAN": {"vacuum_step_hafnia_less_silica_eV": 0.077, "slab_gap_eV": 3.75, "highest_filled_state_shares": {"O": 0.94, "Si": 0.0, "Hf": 0.06, "Zr": 0.0, "Yb": 0.0}, "lowest_empty_state_shares": {"O": 0.24, "Si": 0.07, "Hf": 0.51, "Zr": 0.1, "Yb": 0.09}, "threshold_shift_V": -1.491, "largest_force_left_eV_per_angstrom": 0.65, "dopants": {"Yb": {"effective_coordination_number": 5.67, "oxygen_bond_angstrom": 2.206, "share_of_its_oxygens_on_Si": 0.54, "share_of_its_oxygens_on_Hf": 0.69}, "Zr": {"effective_coordination_number": 4.17, "oxygen_bond_angstrom": 2.004, "share_of_its_oxygens_on_Si": 0.56, "share_of_its_oxygens_on_Hf": 0.44}}, "Si_O_Si_bridges": 38, "oxygens_on_one_Si": 20, "O_O_bonds": 0}, "structure_from_the_learned_potentials": {"cell_angstrom": [10.5, 10.5, 28.0], "elements": "O O O O O Si Si Si Si O Si Si O O O O O O O O Si Si O O Si Si O O O O Si O O Si Si O O Si O O Si Si Si Si O Si O O O O O O Si Si O O O Si O O O O O Si O O O O O Si O O Hf O Hf Hf Hf Hf O O O O O O O O O O O Hf O O O O O O O O O O O O O O Hf Hf Hf O O O O O Hf Hf Hf O O O O O Hf Hf Hf Hf Hf Hf O Hf O Hf Hf O O O O O Hf Hf O O Hf O O O O Zr Yb O O Yb O Zr O O O", "tags": "01101001111001001110010101100011110000111111101110000111000000000011100122111121112121122122212112121221121221212121121212212222112211112122211211111111111", "positions_angstrom": [[1.5, 6.109, 8.714], [9.35, 8.692, 11.573], [7.621, 6.942, 12.922], [9.453, 1.032, 5.387], [1.503, 2.07, 12.629], [4.208, 8.184, 6.392], [9.647, 2.476, 6.182], [0.38, 9.343, 17.888], [7.047, 1.965, 11.487], [4.11, 9.609, 10.901], [7.647, 4.347, 9.709], [3.072, 6.487, 8.58], [7.533, 4.379, 8.083], [10.145, 10.065, 16.65], [8.498, 3.562, 5.768], [2.8, 2.696, 7.706], [0.902, 10.261, 11.453], [1.254, 3.93, 10.663], [6.279, 0.7, 15.183], [9.347, 2.106, 7.745], [7.524, 4.675, 6.497], [10.351, 4.696, 10.866], [7.769, 8.031, 7.826], [10.017, 4.772, 12.454], [6.704, 9.218, 7.855], [0.288, 7.113, 9.059], [6.12, 2.037, 17.206], [3.265, 4.152, 5.622], [8.193, 6.123, 6.112], [9.105, 8.671, 5.586], [10.214, 9.594, 10.607], [2.312, 1.588, 10.05], [9.349, 0.276, 9.84], [5.618, 0.577, 13.711], [9.963, 10.041, 5.898], [0.976, 9.902, 5.379], [5.645, 8.907, 6.67], [2.952, 1.328, 8.57], [5.421, 7.362, 11.69], [3.669, 3.147, 11.623], [5.035, 3.202, 16.827], [3.994, 7.911, 11.253], [6.568, 6.242, 11.909], [2.159, 2.713, 11.265], [0.536, 8.606, 9.566], [2.338, 2.895, 6.149], [6.118, 9.615, 13.269], [3.513, 6.911, 10.087], [9.21, 4.001, 9.975], [3.351, 7.867, 7.745], [0.69, 3.065, 6.017], [9.98, 10.101, 7.52], [4.397, 5.188, 6.26], [5.236, 10.378, 9.946], [5.908, 9.1, 9.248], [6.376, 0.666, 10.752], [5.934, 4.643, 6.057], [2.359, 10.478, 5.994], [3.961, 5.355, 7.828], [3.424, 9.337, 5.572], [2.252, 0.192, 7.626], [2.692, 1.472, 5.399], [4.458, 0.77, 8.834], [8.807, 7.499, 6.719], [10.143, 7.243, 7.582], [4.354, 6.725, 5.645], [6.783, 3.154, 10.405], [10.241, 6.295, 10.412], [7.226, 5.736, 10.478], [9.003, 0.622, 8.302], [7.481, 0.161, 7.872], [5.946, 4.954, 12.636], [3.946, 5.018, 22.192], [5.096, 3.267, 22.617], [0.307, 3.209, 17.166], [2.512, 10.152, 12.455], [0.453, 8.934, 15.22], [7.152, 8.434, 14.562], [10.346, 3.277, 22.621], [6.128, 6.983, 15.27], [8.961, 2.69, 17.316], [6.658, 10.16, 18.898], [2.654, 3.275, 22.568], [8.259, 3.508, 14.577], [5.416, 5.019, 20.803], [3.749, 0.845, 16.6], [3.348, 5.791, 16.501], [5.415, 8.52, 20.801], [10.342, 10.276, 22.616], [3.125, 8.367, 18.531], [7.9, 10.274, 22.567], [7.942, 8.524, 20.609], [5.417, 1.522, 20.798], [1.651, 10.18, 14.267], [2.651, 10.272, 22.564], [4.374, 3.06, 15.273], [8.557, 2.013, 12.022], [2.695, 1.527, 20.609], [9.177, 8.432, 14.439], [2.693, 8.526, 20.604], [6.765, 6.95, 18.561], [5.093, 10.271, 22.614], [5.09, 6.769, 22.616], [3.054, 4.98, 13.694], [5.374, 6.514, 17.059], [1.281, 10.277, 21.091], [2.789, 1.412, 18.4], [7.944, 5.023, 20.612], [10.342, 6.773, 22.617], [3.813, 3.221, 17.948], [7.899, 6.777, 22.567], [5.837, 4.583, 16.906], [6.534, 3.271, 21.092], [7.81, 8.58, 18.446], [1.284, 3.277, 21.093], [0.85, 7.009, 14.482], [4.109, 6.598, 18.758], [7.946, 1.526, 20.61], [4.577, 8.528, 17.061], [7.903, 3.274, 22.568], [2.567, 5.212, 18.447], [3.943, 8.52, 22.19], [9.194, 8.524, 22.195], [7.898, 2.055, 15.812], [6.53, 6.771, 21.092], [9.197, 5.023, 22.196], [2.649, 6.776, 22.56], [3.949, 1.52, 22.192], [1.441, 3.273, 18.916], [5.456, 10.388, 17.237], [6.532, 10.272, 21.091], [0.165, 8.526, 20.805], [1.418, 1.596, 16.912], [3.987, 0.737, 13.545], [0.975, 5.099, 17.078], [1.624, 6.863, 19.017], [9.197, 1.526, 22.196], [1.86, 5.431, 15.195], [0.167, 1.53, 20.805], [2.694, 5.021, 20.607], [1.279, 6.775, 21.088], [7.188, 9.147, 16.543], [0.915, 3.477, 15.076], [0.165, 5.025, 20.803], [1.583, 8.562, 17.003], [9.763, 2.732, 13.503], [2.498, 1.648, 15.068], [9.394, 1.249, 14.732], [2.875, 8.182, 12.391], [9.708, 7.047, 12.765], [1.302, 10.22, 18.916], [4.538, 3.814, 13.283], [6.1, 1.972, 12.878], [3.968, 10.292, 18.815], [9.758, 8.35, 18.435]]}, "structure_after_r2SCAN": {"cell_angstrom": [10.5, 10.5, 28.0], "elements": "O O O O O Si Si Si Si O Si Si O O O O O O O O Si Si O O Si Si O O O O Si O O Si Si O O Si O O Si Si Si Si O Si O O O O O O Si Si O O O Si O O O O O Si O O O O O Si O O Hf O Hf Hf Hf Hf O O O O O O O O O O O Hf O O O O O O O O O O O O O O Hf Hf Hf O O O O O Hf Hf Hf O O O O O Hf Hf Hf Hf Hf Hf O Hf O Hf Hf O O O O O Hf Hf O O Hf O O O O Zr Yb O O Yb O Zr O O O", "tags": "01101001111001001110010101100011110000111111101110000111000000000011100122111121112121122122212112121221121221212121121212212222112211112122211211111111111", "positions_angstrom": [[1.5, 6.109, 8.714], [9.181, 8.692, 11.455], [7.423, 6.877, 12.914], [9.453, 1.032, 5.387], [1.96, 1.945, 12.584], [4.208, 8.184, 6.392], [9.647, 2.476, 6.182], [-0.157, 9.504, 17.649], [6.773, 2.019, 11.532], [4.026, 9.638, 10.87], [7.486, 4.336, 9.713], [3.072, 6.487, 8.58], [7.533, 4.379, 8.083], [9.772, 10.147, 16.29], [8.498, 3.562, 5.768], [2.8, 2.696, 7.706], [0.794, 10.286, 11.448], [1.011, 3.793, 10.783], [5.953, 1.147, 15.295], [9.347, 2.106, 7.745], [7.524, 4.675, 6.497], [10.169, 4.647, 10.908], [7.769, 8.031, 7.826], [9.727, 4.839, 12.461], [6.704, 9.218, 7.855], [0.269, 7.089, 9.066], [5.423, 2.188, 17.376], [3.265, 4.152, 5.622], [8.193, 6.123, 6.112], [9.105, 8.671, 5.586], [10.145, 9.596, 10.587], [2.238, 1.561, 9.994], [9.32, 0.308, 9.837], [5.434, 0.728, 13.837], [9.963, 10.041, 5.898], [0.976, 9.902, 5.379], [5.645, 8.907, 6.67], [2.952, 1.328, 8.57], [5.338, 7.497, 11.694], [3.615, 3.41, 11.259], [4.353, 3.257, 16.719], [3.883, 7.964, 11.248], [6.36, 6.259, 11.875], [2.169, 2.712, 11.162], [0.506, 8.577, 9.594], [2.338, 2.895, 6.149], [6.144, 9.841, 13.42], [3.501, 6.917, 10.083], [9.018, 3.947, 10.054], [3.351, 7.867, 7.745], [0.69, 3.065, 6.017], [9.98, 10.101, 7.52], [4.397, 5.188, 6.26], [5.2, 10.361, 9.953], [5.899, 9.104, 9.246], [6.309, 0.644, 10.799], [5.934, 4.643, 6.057], [2.359, 10.478, 5.994], [3.961, 5.355, 7.828], [3.424, 9.337, 5.572], [2.252, 0.192, 7.626], [2.692, 1.472, 5.399], [4.458, 0.77, 8.834], [8.807, 7.499, 6.719], [10.143, 7.243, 7.582], [4.354, 6.725, 5.645], [6.59, 3.144, 10.366], [10.171, 6.226, 10.372], [7.035, 5.731, 10.454], [9.003, 0.622, 8.302], [7.481, 0.161, 7.872], [5.62, 5.024, 12.557], [3.321, 5.081, 21.986], [4.471, 3.33, 22.411], [-0.344, 3.248, 16.952], [2.413, 10.215, 12.462], [0.206, 8.887, 15.079], [6.894, 8.383, 14.53], [9.721, 3.34, 22.415], [5.668, 7.007, 15.122], [8.313, 3.382, 17.584], [6.09, 10.205, 18.728], [2.029, 3.338, 22.362], [7.536, 4.062, 14.625], [4.791, 5.081, 20.597], [3.282, 1.023, 16.524], [2.916, 5.788, 16.294], [4.79, 8.583, 20.594], [9.717, 10.339, 22.41], [2.627, 8.383, 18.398], [7.276, 10.337, 22.36], [7.318, 8.587, 20.403], [4.792, 1.584, 20.592], [1.33, 10.179, 14.143], [2.026, 10.335, 22.357], [3.756, 3.156, 15.147], [8.2, 2.137, 12.259], [2.07, 1.59, 20.402], [8.915, 8.351, 14.385], [2.068, 8.588, 20.398], [6.21, 6.984, 18.355], [4.468, 10.334, 22.407], [4.466, 6.832, 22.41], [2.644, 5.006, 13.402], [4.849, 6.559, 16.861], [0.656, 10.34, 20.884], [2.183, 1.489, 18.254], [7.319, 5.086, 20.405], [9.717, 6.836, 22.411], [3.156, 3.401, 17.813], [7.274, 6.84, 22.36], [5.399, 4.519, 16.615], [5.91, 3.334, 20.885], [7.251, 8.624, 18.294], [0.66, 3.34, 20.886], [0.61, 7.001, 14.305], [3.557, 6.602, 18.548], [7.321, 1.589, 20.404], [4.103, 8.578, 16.927], [7.278, 3.337, 22.362], [1.966, 5.245, 18.269], [3.319, 8.583, 21.983], [8.569, 8.586, 21.988], [7.089, 2.862, 16.211], [5.906, 6.833, 20.886], [8.572, 5.086, 21.989], [2.025, 6.838, 22.353], [3.324, 1.583, 21.986], [0.79, 3.326, 18.728], [4.93, 10.469, 17.119], [5.907, 10.335, 20.885], [-0.46, 8.588, 20.598], [0.912, 1.723, 16.72], [3.829, 0.544, 13.742], [0.502, 5.068, 16.796], [1.057, 6.912, 18.809], [8.573, 1.589, 21.989], [1.507, 5.365, 14.968], [-0.458, 1.592, 20.598], [2.07, 5.083, 20.4], [0.654, 6.837, 20.882], [6.7, 9.208, 16.383], [0.448, 3.544, 14.777], [-0.46, 5.088, 20.596], [1.121, 8.647, 16.915], [9.018, 3.205, 13.797], [2.055, 1.675, 14.918], [8.826, 2.082, 15.416], [2.755, 8.23, 12.359], [9.48, 7.084, 12.672], [0.662, 10.409, 18.719], [4.178, 3.88, 13.113], [5.686, 2.053, 12.807], [3.364, 10.331, 18.634], [9.191, 8.54, 18.175]]}, "run_times": ["melt and quench of 2 cells with the learned potential PET-MAD, 64 runs (155 atoms): 2,494 to 3,785 s each on 4 vCPUs (AMD EPYC, Intel Xeon).", "r²SCAN relaxation in VASP, 128 runs (155 atoms): 905 to 5,719 s each on 16 vCPUs (AMD EPYC, Intel Xeon).", "HSE06 single point in VASP, 4 runs (155 atoms): 1,157 to 1,692 s each on 16 vCPUs (AMD EPYC, Intel Xeon)."]}